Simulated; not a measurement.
{"formula": "CuMgF6", "space_group": "P312", "property": "electric field gradients and quadrupole couplings", "method": {"name": "r²SCAN", "program": "dft", "known_error": "In our tests on 74 crystals, none a known magnet or with a U, 83 quadrupole couplings lay typically 10% from the measured ones, but small ones can be far off, and in four salts with nearly degenerate d orbitals Fe's Mössbauer splittings were mostly 1.6 to 3 times too large."}, "notes": ["The gradients are for atoms at rest. Vzz is the tensor's principal value of largest size. A coupling is the size of eQVzz/h, for the isotope's tabulated quadrupole moment Q (Stone, IAEA, INDC(NDS)-0833, 2021).", "The remaining notes are on the crystal's structure and ground state.", "r²SCAN can choose the wrong magnetic order, or give one to a crystal that really has none."], "caution": "The crystal's structure or ground state is in some doubt; see the notes after the results.", "values": {"sites": {"Cu": {"Vzz_1e21_V_per_m2": 13.0, "asymmetry": 0.11, "Vzz_axis": "towards a neighbouring F", "isotope": "63Cu", "quadrupole_coupling_size_MHz": 68.9, "highest_NQR_line_MHz": 34.5}, "Mg": {"Vzz_1e21_V_per_m2": -0.86, "asymmetry": 0.01, "isotope": "25Mg", "quadrupole_coupling_size_MHz": 4.16, "highest_NQR_line_MHz": 1.25}, "F": {"Vzz_1e21_V_per_m2": 27.4, "asymmetry": 0.13}}}, "structure": {"cell": {"a": 4.725, "c": 4.505}, "sites": [["Cu", "1a", 0, 0, 0], ["Mg", "1d", "1/3", "2/3", 0.5], ["F", "6l", 0.0008, 0.3137, 0.2362]], "relaxed_in": "r²SCAN", "starting_structure": "a calculated one from the Alexandria database"}, "ground_state": {"method": "r²SCAN", "program": "dft", "energy_above_hull_meV_per_atom": 103, "magnetic_order": "ferromagnetic"}, "notes_on_the_results": {"notes": ["By Löwdin's projections, Cu's d orbitals hold 8.68 electrons, and dxy + dx²−y² − (dxz + dyz)/2 − dz² is +0.29, with z along the axis of Vzz. These counts move charge from anions to cations, so they compare only between sites with like neighbours, and to about 0.03 electron. A positive imbalance makes Vzz more positive, but uneven p orbitals, which aren't counted, often outweigh it.", "The gradients are those of the magnetic state, whose order, uneven filling of the orbitals or slight distortion can give a site a gradient or an asymmetry that the structure's symmetry forbids. Where it makes a site's atoms differ, the largest is given. Vzz runs from +19.8 to +27.4 at F. An NQR line leaves out the hyperfine field of that order, which would split it.", "The remaining notes are on the crystal's structure and ground state.", "A distortion to a lower symmetry strains the crystal by up to 2.1% and shifts atoms by up to 0.06 Å, which is averaged out in the structure that is given.", "Without a U, the gap in r²SCAN of a compound with moments on an open d shell can be several times too narrow."]}, "run_times": {"this_property": ["r²SCAN single point with electric field gradients (16 atoms, 768 k-points, spin-polarised): 82 s on 16 vCPUs (AMD EPYC).", "r²SCAN single point (16 atoms, 768 k-points, spin-polarised): 2.4 min on 16 vCPUs (AMD EPYC).", "Together these used 60 vCPU-minutes."]}}